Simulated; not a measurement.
{"molecule": "TiMeCl", "what": "The cross section and rate for the ionisation of chloro(methyl)titanium by electrons, with its polarisability, in the gas", "formula": "CH3ClTi", "ligands": {"Me": "methyl"}, "about": "Each species is calculated as one molecule in vacuum, in its lowest form found. Molecules are chosen to fill series, and some have never been made.", "series": ["The ions of MMeCl, in the gas", "The ions of TiClX, in the gas", "The ions of TiMeX, in the gas", "The ions of TiMe₂₋ₙClₙ, in the gas", "The ions of TiMeClₙ, in the gas"], "method": {"structure": "The lowest form found of the neutral, a triplet, from starts that the learned potential OrbMol-v2 proposed. It was relaxed in ωB97X-D3(BJ), in PySCF.", "cross_section": "The binary-encounter-Bethe (BEB) model of Kim and Rudd (Phys. Rev. A 50, 3954), a formula with no fitted constant, on the binding and kinetic energies of Hartree–Fock orbitals from PySCF 2.15.1. Those are in def2-TZVP. The level with the largest share (85%) of the orbital that ωB97X-D3(BJ)'s ion lacks is moved to ωB97M-V's vertical ionisation energy, as is any that lies above that, and the others keep Hartree–Fock's energies, which are often too deep. The rates depend strongly on those levels, so they're rougher than the peak. It's the total over all the ions that a collision gives, but leaves out excitation followed by autoionisation. Orbitals of like energies are listed together. Atoms beyond Ne have that basis uncontracted, and SBKJC core potentials, after Huo and Kim (Chem. Phys. Lett. 319, 576). Ionisation from those cores is left out.", "on_G₀W₀'s_levels": "The same sum, on ωB97X-D3(BJ)'s orbitals in that basis, with their binding energies from PySCF's G₀W₀ (density-fitted, by analytic continuation), and with no level moved. Each estimates a band of the photoelectron spectrum, without spin–orbit coupling, though beyond about 20 eV a real band often breaks up into satellites. Levels that DFT puts deeper than 40 eV only keep DFT's energies, and are marked so. A level's make-up is Löwdin's, in the free atoms' orbitals. Each spin has levels of its own, which only roughly stand for the ion's multiplets.", "dipole_and_polarisability": "ωB97M-V without its VV10 term, in PySCF, with all electrons in x2c-TZVPPall and diffuse functions. The polarisability is the electronic part alone, from the dipole in small static fields."}, "checks_against_measurements": ["On 1 measured peak cross section of a transition metal's compound, BEB on Hartree–Fock's levels is off by 0.30 Å² (2.0%), but that is too few to judge. BEB on G₀W₀'s levels is off by 9.7%.", "The rates, and the cross sections away from the peak, aren't checked.", "On 23 measured first photoelectron bands of transition metals' compounds (mostly closed shells), G₀W₀ is off by a mean of 0.25 eV (2.6%) and at most 0.7 eV, which passes the limit of 5% that was set beforehand. Their deeper levels aren't checked.", "On 16 measured polarisabilities (of hydrides, halides, three metallocenes and OsO4), ωB97M-V is off by a mean of 0.31 Å³ (3.6%), which passes the limit of 6% that was set beforehand, as do its trends. It had no case like this one, so this counts as unchecked."], "vertical_ionisation_energy_eV": {"ωB97M-V": 7.6, "PBE0-D3(BJ)": 7.58, "r²SCAN-D4": 7.53, "B2GP-PLYP-D3(BJ)": 7.63, "CCSD(T)": 7.64}, "Hartree–Fock_orbitals_[binding_eV,kinetic_eV,electrons]": [[8.9, 45.3, 1, "moved to the ionisation energy"], [10.4, 32.5, 1], [10.5, 46.5, 1], [11.5, 53.6, 1], [11.9, 22.3, 2], [12.0, 25.4, 1], [12.4, 71.0, 1], [12.9, 25.3, 1], [13.2, 33.8, 1], [14.3, 25.3, 4], [24.3, 32.9, 2], [28.0, 15.5, 2], [47.4, 65.0, 3], [51.3, 65.2, 3], [77.9, 36.8, 1], [81.1, 36.9, 1], [304.0, 435.9, 2]], "BEB_cross_section_Å²": {"8 eV": 0.0383, "10 eV": 0.244, "12 eV": 0.632, "15 eV": 2.03, "20 eV": 4.54, "30 eV": 7.58, "50 eV": 9.86, "70 eV": 10.3, "100 eV": 9.9, "200 eV": 7.8, "500 eV": 4.56, "1000 eV": 2.76}, "its_peak": {"eV": 70, "Å²": 10.3}, "BEB_rate_coefficient_for_Maxwellian_electrons_m³_per_s": {"kT = 2 eV": {"value": 4.3e-16, "with_the_methods'_highest_and_lowest_ionisation_energies": [4.2e-16, 4.4e-16]}, "kT = 3 eV": {"value": 2.9e-15, "with_the_methods'_highest_and_lowest_ionisation_energies": [2.9e-15, 2.9e-15]}, "kT = 5 eV": {"value": 1.7e-14, "with_the_methods'_highest_and_lowest_ionisation_energies": [1.7e-14, 1.7e-14]}, "kT = 10 eV": {"value": 7.9e-14, "with_the_methods'_highest_and_lowest_ionisation_energies": [7.9e-14, 7.9e-14]}}, "on_G₀W₀'s_levels": {"G₀W₀_levels_[binding_eV,kinetic_eV,electrons,make-up]": [[7.7, 59.9, 1, "53% Ti 3d, 36% Ti 4s"], [8.6, 99.7, 1, "90% Ti 3d"], [9.7, 35.4, 1, "70% C 2p"], [9.7, 40.3, 1, "62% C 2p"], [11.4, 23.9, 3, "92% Cl 3p"], [11.4, 25.3, 1, "87% Cl 3p"], [12.2, 26.6, 1, "84% Cl 3p"], [12.3, 30.9, 1, "77% Cl 3p"], [13.7, 25.7, 4, "57% C 2p, 37% H 1s"], [21.5, 33.8, 2, "51% C 2s, 42% H 1s"], [23.7, 15.7, 2, "92% Cl 3s"], [42.6, 64.6, 3, "99% Ti 3p", "DFT's"], [44.4, 64.9, 3, "99% Ti 3p", "DFT's"], [67.9, 36.6, 1, "98% Ti 3s", "DFT's"], [69.6, 36.7, 1, "98% Ti 3s", "DFT's"], [278.4, 435.5, 2, "99% C 1s", "DFT's"]], "BEB_cross_section_Å²": {"8 eV": 0.0247, "10 eV": 0.281, "12 eV": 0.916, "15 eV": 2.67, "20 eV": 5.4, "30 eV": 8.77, "50 eV": 11.1, "70 eV": 11.5, "100 eV": 11.0, "200 eV": 8.63, "500 eV": 5.03, "1000 eV": 3.04}, "its_peak": {"eV": 68, "Å²": 11.5}, "BEB_rate_coefficient_for_Maxwellian_electrons_m³_per_s": {"kT = 2 eV": 5.3e-16, "kT = 3 eV": 3.6e-15, "kT = 5 eV": 2e-14, "kT = 10 eV": 9.2e-14}, "agreement": "Its first level, at 7.67 eV, is 1% above ωB97M-V's vertical ionisation energy. Its peak is 12% above that on Hartree–Fock's levels, and its rate at kT = 3 eV is 25% above theirs."}, "in_ωB97M-V": {"dipole_moment_D": 3.24, "mean_polarisability_Å³": 11.3}, "atoms_in_ωB97X-D3(BJ)_Å": "Ti 0.000 0.000 0.000; C 1.223 0.524 -1.638; H 0.879 0.153 -2.608; H 2.240 0.137 -1.479; H 1.301 1.619 -1.711; Cl -1.879 -1.225 0.205", "run_times": ["ωB97X-D3(BJ) relaxations of a neutral species, with its vibrations, and its single points in four functionals and with spin–orbit coupling, and its ions at that structure, its Hartree–Fock orbitals and its dipole in small fields, in PySCF (6 atoms): 804 s on 4 vCPUs (Intel Xeon).", "ωB97X-D3(BJ) single points of a neutral and its cation, with the neutral's Hartree–Fock orbitals and G0W0 levels, in PySCF (6 atoms): 46 s on 4 vCPUs (Intel Xeon)."]}